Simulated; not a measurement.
{"formula": "PuNi5", "space_group": "P6/mmm", "property": "a calculation that gave no result", "of": {"calculation": "a slab", "settings": {"faces": 3, "most_electrons": 2100, "hybrid_electrons": 1200, "states": true, "thickness": 12, "hybrid": false}, "face": "(1 0 -1 1)", "cut": "3 of 3"}, "method": {"name": "a slab, for the crystal as relaxed in r²SCAN", "program": "dft"}, "notes": ["The remaining notes are on the crystal's structure and ground state.", "A partly filled 5f shell has several states in r²SCAN, and a calculation can end in one that is up to 0.1 eV per atom above the lowest, with another gap and another ranking of the magnetic orders. In our tests, r²SCAN's volumes for metals with moments on plutonium ran from 6% too small to 10% too large.", "The ground state's moments on plutonium are the spins alone, without the orbital moments that spin–orbit coupling brings. The real moments on plutonium, and their order, may be quite different, and in many such metals they vanish.", "DFT can miss strong correlation in the 5f bands of plutonium, so the real states at the Fermi level may be quite different.", "r²SCAN can give a metal moments that are too large, or that the real one lacks, and can choose the wrong order."], "structure": {"cell": {"a": 4.858, "c": 3.911}, "sites": [["Pu", "1a", 0, 0, 0], ["Ni", "2c", "1/3", "2/3", 0], ["Ni", "3g", 0.5, 0, 0.5]], "relaxed_in": "r²SCAN", "starting_structure": "a measured one from the Crystallography Open Database"}, "ground_state": {"method": "r²SCAN", "program": "dft", "energy_above_hull_meV_per_atom": 0, "magnetic_order": "ferrimagnetic"}, "notes_on_the_results": {"notes": ["The slab of (1 0 -1 1) gave no values. A run needed more time or memory than it was given."]}, "run_times": {"this_calculation": ["The learned potential PET-OMat, screening and relaxations of candidate slabs, 3 runs (at most 96 atoms): from 37 s (1 face) to 2.4 min (12 faces) on 16 vCPUs (Intel Xeon), summing to 3.7 min.", "r²SCAN relaxation in a fixed cell, 2 runs (18 atoms, spin-polarised, cell with vacuum): 2.6 min (64 k-points, 4 steps) and 25 min (80 k-points, 5 steps) on 16 vCPUs (Intel Xeon).", "r²SCAN relaxation in a fixed cell, 2 runs (spin-polarised, cell with vacuum, 6 steps): 67 min (24 atoms, 64 k-points) and 4.7 h (48 atoms, 24 k-points) on 32 vCPUs.", "r²SCAN single point, with its SCF unconverged, 2 runs (spin-polarised, cell with vacuum): 16 min (18 atoms, 168 k-points) and 26 min (24 atoms, 144 k-points) on 16 vCPUs.", "r²SCAN single point, with its SCF unconverged, 2 runs (48 atoms, 54 k-points, spin-polarised, cell with vacuum): 36 to 67 min each on 32 vCPUs (AMD EPYC).", "r²SCAN single point, 2 runs (spin-polarised, cell with vacuum): 53 min (24 atoms, 144 k-points) and 69 min (18 atoms, 168 k-points) on 32 vCPUs (Intel Xeon).", "r²SCAN single point, 2 runs (6 atoms, spin-polarised): 2.0 min (2,448 k-points) and 6.4 min (2,688 k-points) on 4 vCPUs (Intel Xeon).", "r²SCAN single point, 2 runs (spin-polarised): 2.5 min (6 atoms, 3,312 k-points) and 5.7 min (18 atoms, 144 k-points, cell with vacuum) on 16 vCPUs.", "r²SCAN relaxation in a fixed cell, with its SCF unconverged, 4 runs (spin-polarised, cell with vacuum): from 33 min (24 atoms, 64 k-points, 4 steps) to 2.0 h (48 atoms, 32 k-points) on 16 vCPUs, summing to 4.8 h.", "r²SCAN relaxation in a fixed cell, out of memory (48 atoms, 32 k-points, spin-polarised, cell with vacuum): 8 s on 32 vCPUs (AMD EPYC).", "r²SCAN single point, out of memory (48 atoms, 54 k-points, spin-polarised, cell with vacuum): 5 s on 32 vCPUs (AMD EPYC).", "Together these used 404 vCPU-hours."]}}